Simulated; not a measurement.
{"material": "Hf0.5Zr0.5O2 with Co on 6.25% of the cation sites and compensating vacancies on 3.12% of the O sites, stress-free", "wanted": "its permittivity, stiffness and piezoelectric constants", "series": ["Hf0.5Zr0.5O2 with 2 X on cation sites and 2 anion vacancies, in a cell of 32 formula units, stress-free: the element X changes", "Fluorite oxides with 2 Co on cation sites and 2 anion vacancies, in a cell of 32 formula units, stress-free: the host changes", "Hf0.5Zr0.5O2 with n Co on cation sites and n anion vacancies, in a cell of 32 formula units, stress-free: the number n changes"], "method": "Plane-wave PAW DFT in our DFT code, at 0 K, in a neutral periodic cell of 32 formula units, Hf15Zr15Co2O62, with a smooth cutoff centred at 570 eV (510 in HSE06). Structures were searched with the learned potential PET-MAD, and relaxed on the forces of r²SCAN+rVV10. The cations are in one fixed quasi-random arrangement. Vacancies and guest anions are on the lowest sites that a search of each stress-free phase found. The search for the tetragonal phase leans against forms in which Hf and Zr lose their eighth bond, so such a form can lie lower. The cell's edges are relaxed and its angles held, but for the monoclinic one. The moments of Co start high and parallel, and there is no Hubbard U. Values in r²SCAN, PBEsol, LDA and HSE06 are each relaxed again in that functional, on its own lattice. Gaps are between the last filled and the first empty level on four k-points that include Γ, after a search for lower electronic states. Optical permittivities and Born charges are by perturbation theory, on k-points that our DFT code refines. The ions' harmonic response, the stiffness and the Berry phases are by finite differences on the k-point (¼, ¼, ¼), and in HSE06 on those four points.", "definitions": "Permittivities are relative and at fixed strain, stiffnesses are at fixed field, and piezoelectric constants are the proper ones. All are those of one domain, with no part from moving walls, hopping defects or a change of phase. Axes 1, 2 and 3 are x, y and z, which lie along or near each cell's a, b and c. In the polar phase a is the long axis, and c points along the polarisation as counted from the fluorite structure. The tetragonal phase has a cell like the fluorite's, and its fourfold axis is that of its largest shift, which is usually a. d33f is along c, with the plane across it clamped. A mean is a third of the trace. The effective polar frequency is that at which one vibration with all the Born charges' strength would give the ions' part of the permittivity. The shifts are means along axis 3, for a field or a strain along it, and linearity is tested only there. Coordinations are Hoppe's effective ones.", "known_errors": ["Mean errors of r²SCAN+rVV10 against measurements at room temperature, with marks that were set beforehand: monoclinic and polar fluorites' static permittivity, 17% on 4 values (mark 25%); bulk yttria-stabilised zirconia's static permittivity, 21% on 4 values (mark 20%) and 44% on 1 change with doping, which misses; doped tetragonal and cubic films' static permittivity, 41% on 6 values (mark 25%), which misses; yttria-stabilised zirconia's optical permittivity, 9% on 1 value (mark 10%).", "For HfO2 and its alloys alone, the sizes were off by these amounts: static permittivity −31 to +145% (8 values).", "For ZrO2 and its alloys alone, the sizes were off by these amounts: static permittivity −11 to +27% (6 values); optical permittivity +9% (1 value).", "Laboratories differ by up to about half on these permittivities. Stiffnesses, piezoelectric constants, strained films and uncompensated vacancies weren't checked against measurements.", "Against denser k-meshes, in one or two doped cells, the semilocal permittivities, stiffnesses and e33 moved by 0.2% at most, and the shears' e by under 2%, but the one k-point splits tetragonal HfO2's two equal principal values by up to 6%.", "In 16 polar cells VASP, along our DFT code's patterns of shifts, differed on average by 2.9% in the ions' part of ε33, 3.7% in e33 and 0.6% in C33.", "In 3 doped hafnias, the standard deviation between two or three quasi-random arrangements was 0 to 2% in the monoclinic phase's mean static permittivity, 1 to 5% in the polar one's, 18 to 39% in the tetragonal one's and 7 to 43% in e33.", "In 5 doped zirconias, the standard deviation between two or three quasi-random arrangements was 0 to 1% in the monoclinic phase's mean static permittivity, 1 to 10% in the polar one's, 2 to 7% in the tetragonal one's and 3 to 32% in e33."], "doubts": ["Some of these results are doubtful; see the notes after them."], "phases": {"polar orthorhombic (Pca2₁)": {"mean_static_permittivity": {"r²SCAN+rVV10": 23.0, "r²SCAN": 23.6, "PBEsol": 24.2, "HSE06": 22.6}, "static_permittivity_11_22_33": {"r²SCAN+rVV10": [19.9, 23.9, 25.3], "r²SCAN": [20.4, 24.7, 25.7], "PBEsol": [21.2, 25.4, 26.0], "HSE06": [19.6, 23.6, 24.7]}, "mean_optical_permittivity": {"r²SCAN+rVV10": 4.87, "r²SCAN": 4.84, "PBEsol": 5.39, "HSE06": 4.49}, "e33_C_per_m2": {"r²SCAN+rVV10": -0.9, "r²SCAN": -0.79, "PBEsol": -0.9, "HSE06": -0.75}, "e31_C_per_m2": {"r²SCAN+rVV10": -0.71, "r²SCAN": -0.99, "PBEsol": -0.78, "HSE06": -1.06}, "e32_C_per_m2": {"r²SCAN+rVV10": -1.21, "r²SCAN": -1.2, "PBEsol": -1.19, "HSE06": -1.13}, "e15_C_per_m2": {"r²SCAN+rVV10": 0.05, "r²SCAN": -0.02, "PBEsol": 0.01, "HSE06": -0.04}, "e24_C_per_m2": {"r²SCAN+rVV10": 0.61, "r²SCAN": 0.61, "PBEsol": 0.67, "HSE06": 0.55}, "d33_pm_per_V": {"r²SCAN+rVV10": -1.3, "r²SCAN": -0.8, "PBEsol": -1.3, "HSE06": -0.7}, "d31_pm_per_V": {"r²SCAN+rVV10": -0.5, "r²SCAN": -1.7, "PBEsol": -0.8, "HSE06": -2.1}, "d32_pm_per_V": {"r²SCAN+rVV10": -2.5, "r²SCAN": -2.3, "PBEsol": -2.6, "HSE06": -2.0}, "d15_pm_per_V": {"r²SCAN+rVV10": 0.8, "r²SCAN": -0.1, "PBEsol": 0.2, "HSE06": -0.5}, "d24_pm_per_V": {"r²SCAN+rVV10": 8.1, "r²SCAN": 8.0, "PBEsol": 9.4, "HSE06": 7.0}, "d33f_pm_per_V": {"r²SCAN+rVV10": -2.3, "r²SCAN": -2.03, "PBEsol": -2.44, "HSE06": -1.88}, "C11_C22_C33_GPa": {"r²SCAN+rVV10": [357, 379, 389], "r²SCAN": [343, 376, 387], "PBEsol": [346, 358, 368], "HSE06": [340, 386, 396]}, "C23_C13_C12_GPa": {"r²SCAN+rVV10": [132, 115, 146], "r²SCAN": [130, 108, 136], "PBEsol": [128, 116, 141], "HSE06": [130, 104, 133]}, "C44_C55_C66_GPa": {"r²SCAN+rVV10": [74, 77, 104], "r²SCAN": [74, 74, 101], "PBEsol": [71, 74, 100], "HSE06": [77, 73, 102]}, "Hill_bulk_and_shear_moduli_GPa": {"r²SCAN+rVV10": [212, 97], "r²SCAN": [206, 96], "PBEsol": [204, 93], "HSE06": [206, 98]}, "gap_eV": {"r²SCAN+rVV10": 1.66, "r²SCAN": 1.68, "PBEsol": 0.3, "LDA": 0.02, "HSE06": 4.25}, "lattice_constants_A": {"r²SCAN+rVV10": [5.224, 5.041, 5.077], "r²SCAN": [5.24, 5.053, 5.091], "PBEsol": [5.218, 5.033, 5.069], "LDA": [5.172, 4.993, 5.026], "HSE06": [5.232, 5.05, 5.086]}, "no_value": {"LDA": "Its gap is under 0.3 eV, so no response was calculated."}, "what_explains_them_in_r²SCAN+rVV10": {"volume_per_cation_site_A3": 33.43, "density_g_per_cm3": 8.003, "by_element": {"Co": {"coordination": 5.0, "bond_A": 2.072, "bader_charge_e": 1.37, "mean_born_charge_e": 2.3, "shift_against_O_pm_per_MV_per_cm": 0.69, "shift_against_O_pm_per_percent_of_strain": -1.3}, "Hf": {"coordination": 6.6, "bond_A": 2.123, "bader_charge_e": 2.72, "mean_born_charge_e": 5.2, "shift_against_O_pm_per_MV_per_cm": 0.84, "shift_against_O_pm_per_percent_of_strain": -0.75}, "Zr": {"coordination": 6.6, "bond_A": 2.141, "bader_charge_e": 2.69, "mean_born_charge_e": 5.31, "shift_against_O_pm_per_MV_per_cm": 0.89, "shift_against_O_pm_per_percent_of_strain": -0.71}, "O": {"coordination": 3.4, "bond_A": 2.128, "bader_charge_e": -1.35, "mean_born_charge_e": -2.62}}, "largest_shear_stress_that_the_held_shape_leaves_GPa": 1.3, "anions'_mean_polar_shift_A": 0.245, "moment_muB": 6.0, "vacancies'_and_guest_anions'_sites": [{"what": "anion vacancy", "bonded_sites": ["Co", "Hf", "Zr"], "nearest_dopant_A": 2.2, "nearest_vacancy_A": 3.0}, {"what": "anion vacancy", "bonded_sites": ["Co", "Hf", "Zr"], "nearest_dopant_A": 2.0, "nearest_vacancy_A": 3.0}], "effective_polar_frequency_per_cm": 301, "ions'_part_of_the_permittivity_33": {"linear": 20.4, "between fields of ±1 MV/cm": 20.5}, "with_the_ions_clamped": {"e33_C_per_m2": 0.55, "C33_GPa": 436}, "ions'_part_of_e33_C_per_m2": {"linear": -1.45, "between strains of ±0.5%": -1.45}}}, "tetragonal (P4₂/nmc)": {"mean_static_permittivity": {"r²SCAN+rVV10": 39.3, "r²SCAN": 43.6, "PBEsol": 43.4, "LDA": 36.9, "HSE06": 41.8}, "static_permittivity's_principal_values": {"r²SCAN+rVV10": [20.2, 37.9, 60.0], "r²SCAN": [20.2, 38.5, 72.1], "PBEsol": [21.7, 41.6, 66.7], "LDA": [21.7, 39.2, 49.6], "HSE06": [20.0, 37.3, 67.9]}, "mean_optical_permittivity": {"r²SCAN+rVV10": 4.9, "r²SCAN": 4.87, "PBEsol": 5.39, "LDA": 5.44, "HSE06": 4.52}, "Hill_bulk_and_shear_moduli_GPa": {"r²SCAN+rVV10": [199, 71]}, "gap_eV": {"r²SCAN+rVV10": 2.31, "r²SCAN": 2.33, "PBEsol": 0.95, "LDA": 0.57, "HSE06": 4.81}, "lattice_constants_A": {"r²SCAN+rVV10": [5.151, 5.069, 5.063], "r²SCAN": [5.172, 5.082, 5.075], "PBEsol": [5.14, 5.062, 5.056], "LDA": [5.083, 5.02, 5.015], "HSE06": [5.158, 5.075, 5.069]}, "share_of_Hf_and_Zr_with_eight_bonds_of_those_that_vacancies_allow": {"r²SCAN+rVV10": 0.8, "r²SCAN": 0.71, "PBEsol": 0.8, "LDA": 0.84, "HSE06": 0.76}, "what_explains_them_in_r²SCAN+rVV10": {"volume_per_cation_site_A3": 33.05, "density_g_per_cm3": 8.095, "by_element": {"Co": {"coordination": 5.0, "bond_A": 2.068, "bader_charge_e": 1.38, "mean_born_charge_e": 2.31, "shift_against_O_pm_per_MV_per_cm": 1.3}, "Hf": {"coordination": 6.5, "bond_A": 2.129, "bader_charge_e": 2.73, "mean_born_charge_e": 5.23, "shift_against_O_pm_per_MV_per_cm": 1.91}, "Zr": {"coordination": 6.9, "bond_A": 2.157, "bader_charge_e": 2.69, "mean_born_charge_e": 5.34, "shift_against_O_pm_per_MV_per_cm": 1.93}, "O": {"coordination": 3.4, "bond_A": 2.14, "bader_charge_e": -1.36, "mean_born_charge_e": -2.63}}, "largest_shear_stress_that_the_held_shape_leaves_GPa": 1.2, "anions'_mean_tetragonal_shift_along_a_b_c_A": [0.24, 0.0, 0.02], "moment_muB": 6.0, "vacancies'_and_guest_anions'_sites": [{"what": "anion vacancy", "bonded_sites": ["Co", "Hf", "Zr", "Zr"], "nearest_dopant_A": 2.1, "nearest_vacancy_A": 5.7}, {"what": "anion vacancy", "bonded_sites": ["Co", "Hf", "Hf", "Zr"], "nearest_dopant_A": 2.1, "nearest_vacancy_A": 5.7}], "effective_polar_frequency_per_cm": 219, "ions'_part_of_the_permittivity_33": {"linear": 44.9, "between fields of ±1 MV/cm": 45.0}}}, "monoclinic (P2₁/c)": {"mean_static_permittivity": {"r²SCAN+rVV10": 17.9, "r²SCAN": 18.3, "PBEsol": 19.0, "LDA": 18.1, "HSE06": 17.6}, "static_permittivity's_principal_values": {"r²SCAN+rVV10": [15.1, 18.9, 19.8], "r²SCAN": [15.5, 19.3, 20.2], "PBEsol": [16.0, 19.9, 21.0], "LDA": [15.2, 18.9, 20.1], "HSE06": [15.2, 18.5, 19.3]}, "mean_optical_permittivity": {"r²SCAN+rVV10": 4.7, "r²SCAN": 4.67, "PBEsol": 5.17, "LDA": 5.26, "HSE06": 4.32}, "Hill_bulk_and_shear_moduli_GPa": {"r²SCAN+rVV10": [191, 90]}, "gap_eV": {"r²SCAN+rVV10": 2.14, "r²SCAN": 2.19, "PBEsol": 0.86, "LDA": 0.49, "HSE06": 4.53}, "lattice_constants_A": {"r²SCAN+rVV10": [5.285, 5.121, 5.18], "r²SCAN": [5.31, 5.141, 5.183], "PBEsol": [5.286, 5.121, 5.169], "LDA": [5.235, 5.076, 5.132], "HSE06": [5.306, 5.145, 5.173]}, "what_explains_them_in_r²SCAN+rVV10": {"angles_deg": [90.0, 90.0, 99.6], "volume_per_cation_site_A3": 34.56, "density_g_per_cm3": 7.742, "by_element": {"Co": {"coordination": 5.5, "bond_A": 2.111, "bader_charge_e": 1.36, "mean_born_charge_e": 2.23, "shift_against_O_pm_per_MV_per_cm": 0.65}, "Hf": {"coordination": 6.6, "bond_A": 2.121, "bader_charge_e": 2.72, "mean_born_charge_e": 5.14, "shift_against_O_pm_per_MV_per_cm": 0.52}, "Zr": {"coordination": 6.5, "bond_A": 2.131, "bader_charge_e": 2.68, "mean_born_charge_e": 5.22, "shift_against_O_pm_per_MV_per_cm": 0.54}, "O": {"coordination": 3.4, "bond_A": 2.127, "bader_charge_e": -1.35, "mean_born_charge_e": -2.58}}, "largest_shear_stress_that_the_held_shape_leaves_GPa": 0.2, "moment_muB": 6.0, "vacancies'_and_guest_anions'_sites": [{"what": "anion vacancy", "bonded_sites": ["Co", "Hf", "Zr"], "nearest_dopant_A": 2.1, "nearest_vacancy_A": 7.5}, {"what": "anion vacancy", "bonded_sites": ["Co", "Hf", "Zr"], "nearest_dopant_A": 2.1, "nearest_vacancy_A": 7.5}], "effective_polar_frequency_per_cm": 347, "ions'_part_of_the_permittivity_33": {"linear": 14.1, "between fields of ±1 MV/cm": 14.1}}}}, "changes": {"from": "Hf0.5Zr0.5O2, stress-free", "the polar phase's mean static permittivity": {"r²SCAN+rVV10": 0.1, "r²SCAN": 0.0, "PBEsol": 0.0, "HSE06": -0.1, "methods_agree_on_the_sign": "too close to tell"}, "the polar phase's e33, in C/m²": {"r²SCAN+rVV10": 0.62, "r²SCAN": 0.58, "PBEsol": 0.54, "HSE06": 0.6, "methods_agree_on_the_sign": "yes"}, "the polar phase's d33 with its plane clamped, in pm/V": {"r²SCAN+rVV10": 1.58, "r²SCAN": 1.45, "PBEsol": 1.38, "HSE06": 1.44, "methods_agree_on_the_sign": "yes"}, "the tetragonal phase's mean static permittivity": {"r²SCAN+rVV10": -20.9, "r²SCAN": -33.7, "PBEsol": -20.0, "LDA": -9.3, "HSE06": -21.1, "methods_agree_on_the_sign": "yes"}, "the monoclinic phase's mean static permittivity": {"r²SCAN+rVV10": -0.6, "r²SCAN": -0.5, "PBEsol": -0.4, "LDA": -0.4, "HSE06": -0.5, "methods_agree_on_the_sign": "yes"}}, "r²SCAN+rVV10_structure_of_the_polar_phase": {"cell_A": [[10.448, 0.0, 0.0], [0.0, 10.083, 0.0], [0.0, 0.0, 10.154]], "fractional_positions": {"Co": "0.9815 0.9649 0.0100; 0.7634 0.5129 0.7266", "Hf": "0.9833 0.9901 0.5058; 0.0151 0.7584 0.2507; 0.9827 0.4977 0.4999; 0.0252 0.2782 0.7410; 0.7315 0.7581 0.4949; 0.7363 0.2631 0.5117; 0.5150 0.7537 0.7485; 0.5154 0.7585 0.2492; 0.4926 0.4886 0.0011; 0.4850 0.4901 0.5002; 0.5236 0.2635 0.7533; 0.2621 0.9874 0.2536; 0.2304 0.7577 0.0018; 0.2323 0.7598 0.5031; 0.2509 0.2597 0.9867", "Zr": "0.0100 0.7577 0.7554; 0.9802 0.4862 0.9954; 0.0070 0.2618 0.2639; 0.7494 0.9826 0.7453; 0.7695 0.9908 0.2452; 0.7340 0.7538 0.9955; 0.7655 0.4931 0.2528; 0.7421 0.2558 0.0026; 0.4813 0.9907 0.0034; 0.4813 0.9912 0.5011; 0.5204 0.2568 0.2540; 0.2591 0.9894 0.7582; 0.2708 0.4994 0.7486; 0.2653 0.4923 0.2440; 0.2381 0.2561 0.4965", "O": "0.8635 0.8773 0.8726; 0.8780 0.8538 0.6238; 0.8672 0.8583 0.3761; 0.8766 0.8380 0.1279; 0.9306 0.5875 0.8240; 0.8172 0.5927 0.5496; 0.9361 0.5881 0.3165; 0.8136 0.5826 0.0657; 0.8975 0.3125 0.8875; 0.8848 0.3634 0.6265; 0.8661 0.3551 0.3808; 0.8845 0.3581 0.1325; 0.8300 0.1002 0.5964; 0.9322 0.0918 0.3344; 0.8486 0.0948 0.0798; 0.6046 0.8948 0.8725; 0.6282 0.8908 0.6210; 0.6137 0.8943 0.3727; 0.6328 0.8934 0.1218; 0.6843 0.6694 0.8139; 0.5646 0.6602 0.5660; 0.6829 0.6633 0.3157; 0.5660 0.6591 0.0709; 0.6199 0.3845 0.8843; 0.6319 0.3953 0.6287; 0.6186 0.3930 0.3803; 0.6359 0.3915 0.1301; 0.6872 0.1515 0.8295; 0.5747 0.1529 0.5820; 0.6855 0.1564 0.3317; 0.5762 0.1504 0.0810; 0.3618 0.8556 0.8769; 0.3788 0.8564 0.6276; 0.3653 0.8533 0.3763; 0.3807 0.8546 0.1265; 0.4378 0.5887 0.8218; 0.3191 0.5919 0.5683; 0.4339 0.5871 0.3154; 0.3161 0.5842 0.0650; 0.3732 0.3591 0.8705; 0.3866 0.3537 0.6234; 0.3661 0.3570 0.3714; 0.3901 0.3523 0.1203; 0.4193 0.1035 0.8333; 0.3166 0.0919 0.5776; 0.4275 0.0918 0.3253; 0.3045 0.0902 0.0755; 0.1107 0.8896 0.8818; 0.1290 0.8966 0.6293; 0.1157 0.8933 0.3799; 0.1320 0.8896 0.1305; 0.1847 0.6643 0.8195; 0.0676 0.6614 0.5738; 0.1852 0.6585 0.3238; 0.0724 0.6454 0.0785; 0.1304 0.4027 0.8692; 0.1364 0.3978 0.6204; 0.1147 0.3960 0.3720; 0.1317 0.3522 0.1168; 0.1530 0.1495 0.8403; 0.0714 0.1589 0.5764; 0.1767 0.1555 0.3195"}}, "notes_on_the_results": {"doubts": ["In PBEsol the polar phase's gap is under 0.6 eV, where a functional's error in the gap can weigh heavily on the responses.", "In r²SCAN and HSE06 the tetragonal cell has distorted with the cell's own period, and only 71 to 76% of the Hf and Zr that could have eight bonds keep them. That can halve its permittivity.", "In LDA the tetragonal phase's gap is under 0.6 eV, where a functional's error in the gap can weigh heavily on the responses.", "In LDA the monoclinic phase's gap is under 0.6 eV, where a functional's error in the gap can weigh heavily on the responses."]}, "run_times": ["one phase's search with PET-MAD, and its r²SCAN+rVV10 relaxations in our DFT code, 6 runs (94 atoms): 1,681 to 6,845 s each on 8 vCPUs (AMD EPYC, Intel Xeon).", "r²SCAN+rVV10 relaxations and responses to fields and strains, for 3 phases, in our DFT code (94 atoms): 823 s on one H200.", "the phases relaxed again in r²SCAN, in our DFT code, with steps from PET-MAD (94 atoms): 740 s on 8 vCPUs (AMD EPYC).", "r²SCAN relaxations and responses to fields and strains, for 3 phases, in our DFT code (94 atoms): 456 s on one H200.", "the phases relaxed again in PBEsol, in our DFT code, with steps from PET-MAD (94 atoms): 399 s on 8 vCPUs (AMD EPYC).", "PBEsol relaxations and responses to fields and strains, for 3 phases, in our DFT code (94 atoms): 221 s on one H200.", "the phases relaxed again in LDA, in our DFT code, with steps from PET-MAD (94 atoms): 572 s on 8 vCPUs (AMD EPYC).", "LDA relaxations and responses to fields and strains, for 3 phases, in our DFT code (94 atoms): 100 s on one H200.", "HSE06 relaxations and responses to fields and strains, for 3 phases, in our DFT code (94 atoms): 1,755 s on one H200."]}